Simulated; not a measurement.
{"formula": "CuGaS2", "space_group": "I-42d", "property": "the elastic constants, and the bulk, shear and Young's moduli, in a hybrid", "method": {"name": "small strains in a hybrid, starting from the crystal as relaxed in r²SCANh", "program": "dft", "run_in": "r²SCANh", "as_run": ["The DFT code strained the relaxed crystal in r²SCANh. Its stresses are corrected for a coarse k-mesh by runs of r²SCAN."], "in_general": "The crystal is strained slightly along each independent direction, in the hybrid that relaxed it and its own magnetic order. Each cell's atoms are relaxed on a coarse k-mesh, and r²SCAN's change of stress on a fine one corrects for that, except in a magnetic or correlated insulator, or where a strain nearly closes r²SCAN's gap. The moduli are Hill's means at 0 K. The DFT code relaxes the crystal and each strained cell's atoms, and gives the stresses. Our own scripts combine them and fit the constants."}, "notes": ["The DFT code strained the relaxed crystal in r²SCANh. Its stresses are corrected for a coarse k-mesh by runs of r²SCAN."], "structure": {"cell": {"a": 5.324, "c": 10.495}, "sites": [["Cu", "4a", 0, 0, 0], ["Ga", "4b", 0, 0, 0.5], ["S", "8d", 0.2527, 0.25, 0.125]], "relaxed_in": "r²SCANh", "starting_structure": "a measured one from the Crystallography Open Database"}, "values": {"bulk_modulus_in_GPa": 86, "shear_modulus_in_GPa": 40, "Young's_modulus_in_GPa": 103}, "notes_on_the_results": {"notes": ["Elastic constants in GPa (atoms relaxed under strains of about 1%, x along a and y in the plane of a and b): C₁₁ = 117, C₁₂ = 68.1, C₁₃ = 70.4, C₃₃ = 121, C₄₄ = 54.7, C₆₆ = 54.8.", "A polycrystal, by Hill's mean: bulk modulus 85.8 GPa, shear modulus 39.5 GPa, Young's modulus 103 GPa, Poisson's ratio 0.30.", "Held at the hybrid's lattice and not its own, and with its atoms relaxed, r²SCAN gives a bulk modulus of 85.6 GPa and a shear modulus of 39.4 GPa."]}, "run_times": {"this_calculation": ["r²SCAN relaxation in a fixed cell for the elastic constants, 3 runs (8 atoms, 147 k-points): from 16 s (3 steps) to 34 s (5 steps) on 4 vCPUs (AMD EPYC), summing to 83 s.", "r²SCAN relaxation in a fixed cell for the elastic constants, 2 runs (8 atoms, 147 k-points, 5 steps): 15 to 19 s each on 16 vCPUs (AMD EPYC).", "r²SCANh relaxation in a fixed cell for the elastic constants, 4 runs (8 atoms, 32 k-points, 3 steps): 51 to 85 s each on 16 vCPUs (AMD EPYC), summing to 4.3 min.", "r²SCAN single point for the elastic constants, 8 runs (8 atoms): from 3 s (32 k-points) to 8 s (147 k-points) on 4 vCPUs (AMD EPYC), summing to 44 s.", "Together these used 87 vCPU-minutes."]}}